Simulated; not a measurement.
{"formula": "V2FeRuAs2", "space_group": "Pm", "property": "orbital make-up of the electronic states", "method": {"name": "r²SCAN, with Löwdin's projections of the states", "program": "our DFT code", "known_error": "In our tests on 61 crystals, our DFT code and VASP agreed within 0.05 eV on a centre and 1 point on a share nine times in ten, but another choice of orbitals often changes a share by 10 to 60% of itself, and typically moves a centre by 0.1 eV, or by 0.3 for an early metal's d and 0.7 for a metal's p."}, "notes": ["Our DFT code projects the states on free atoms' orbitals, made orthogonal by Löwdin's method, and our own script averages over energy, so counts and shares are approximate.", "A shell's centre is the mean energy of the middle 80% of its filled states, over all its element's atoms, and its marks are the means around their 10% and 90% points. Its count includes its share of the bonds, so a formally empty shell has one too.", "Energies are from the valence-band top, and states are counted down to −12 eV, or −17 for V 3d, As 4s and As 4p. A shell may have gaps between its marks, so its centre is a mean and needn't be a level. Weight in a distant band can pull a mark far out, and the centre too.", "The shares of the highest filled and the lowest empty state are means over any states that are degenerate with them. Those within 0.3 eV can differ, since a flatter band nearby can outweigh that state.", "The rest of the states lies in shells that aren't named, such as most elements' outer s, or in no orbital, as between the atoms. Most metals' empty p shells aren't projected on, so their neighbours' counts and shares take in part of that weight.", "The remaining notes are on the crystal's structure and ground state.", "r²SCAN puts the magnetic metals Cr, Fe and Co too low in energy beside many of their compounds, so one that has been made can seem unstable, most of all where that element is among its competing phases."], "caution": "The crystal's structure or ground state is in some doubt; see the notes after the results.", "structure": {"cell": {"a": 6.881, "b": 3.948, "c": 13.185, "beta": 99.61}, "sites": [["V", "1a", 0, 0, 0], ["V", "1a", 0.2405, 0, 0.7501], ["V", "1a", 0.488, 0, 0.486], ["V", "1a", 0.7533, 0, 0.2479], ["V", "1b", 0.236, 0.5, 0.2465], ["V", "1b", 0.4799, 0.5, 0.9936], ["V", "1b", 0.7394, 0.5, 0.7453], ["V", "1b", 0.9894, 0.5, 0.4861], ["Fe", "1a", 0.0566, 0, 0.1856], ["Fe", "1a", 0.2993, 0, 0.9336], ["Fe", "1a", 0.8053, 0, 0.4275], ["Fe", "1b", 0.3013, 0.5, 0.4261], ["Ru", "1a", 0.5505, 0, 0.679], ["Ru", "1b", 0.0521, 0.5, 0.6812], ["Ru", "1b", 0.555, 0.5, 0.1828], ["Ru", "1b", 0.8035, 0.5, 0.9349], ["As", "1a", 0.1177, 0, 0.3682], ["As", "1a", 0.355, 0, 0.1173], ["As", "1a", 0.6023, 0, 0.8711], ["As", "1a", 0.8616, 0, 0.608], ["As", "1b", 0.1242, 0.5, 0.8733], ["As", "1b", 0.3595, 0.5, 0.6072], ["As", "1b", 0.6186, 0.5, 0.373], ["As", "1b", 0.8805, 0.5, 0.1256]], "relaxed_in": "r²SCAN", "starting_structure": "a calculated one from the Open Quantum Materials Database"}, "values": {"filled_shells": {"V 3d": {"electrons_per_atom": 3.9, "centre_eV": -1.84, "lower_mark_eV": -4.7, "upper_mark_eV": -0.6}, "Fe 3d": {"electrons_per_atom": 7.1, "centre_eV": -1.79, "lower_mark_eV": -4.0, "upper_mark_eV": -0.7}, "Ru 4d": {"electrons_per_atom": 7.4, "centre_eV": -2.82, "lower_mark_eV": -5.2, "upper_mark_eV": -1.1}, "As 4s": {"electrons_per_atom": 1.6, "centre_eV": -11.96, "lower_mark_eV": -12.6, "upper_mark_eV": -8.9}, "As 4p": {"electrons_per_atom": 3.7, "centre_eV": -4.29, "lower_mark_eV": -5.9, "upper_mark_eV": -1.2}}, "shares_within_0.3_eV_of_the_valence_band_top_percent": {"Fe 3d": 36, "V 3d": 33, "Ru 4d": 13, "As 4p": 12, "the rest": 6}, "shares_within_0.3_eV_of_the_conduction_band_bottom_percent": {"V 3d": 90, "Fe 3d": 3, "As 4p": 3, "Ru 4d": 2, "the rest": 3}, "shares_of_the_highest_filled_state_percent": {"Fe 3d": 45, "V 3d": 29, "As 4p": 11, "Ru 4d": 11, "the rest": 6}, "shares_of_the_lowest_empty_state_percent": {"V 3d": 97, "the rest": 2}}, "ground_state": {"method": "r²SCAN", "program": "our DFT code", "energy_above_hull_meV_per_atom": 47, "magnetic_order": "none"}, "notes_on_the_results": {"notes": ["The remaining notes are on the crystal's structure and ground state.", "In r²SCAN, a gap as narrow as this crystal's is often half the real one, or less."]}, "run_times": {"this_property": ["Our DFT code, r²SCAN single point with density of states (24 atoms, 120 k-points, 560-point k-mesh for the density of states): 3.8 min on 16 vCPUs (AMD EPYC)."]}}